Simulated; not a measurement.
{"property": "hyperfine couplings of a paramagnetic defect, as ESR and ENDOR would see them", "host": "monoclinic HfO₂", "formula": "HfO2", "defect": "Re on a site of Hf", "symbol": "Re_Hf", "charge": 2, "spin_S": "1/2", "method": "Every coupling is calculated by DFT, and not measured, in the plane-wave PAW program VASP 6.6.1 (a patched build), with the tensors as in Szász, Hornos, Marsman and Gali (Phys. Rev. B 88, 075202). Each is under its method's name: the screened hybrid HSE06; DD-PBE0, an unscreened hybrid with a share of 1/ε∞ = 0.22 of exact exchange (with ε∞ from r²SCAN in our DFT code); the meta-GGA r²SCAN; or the GGA PBEsol. With less exact exchange a trapped carrier tends to spread further. The cell has 144 sites, on r²SCAN's lattice from our DFT code, with the Γ point alone, a cutoff of 400 eV and the PAW files Hf_sv, O and Re_pv. The starting structure and the spin came from an earlier search over sites, shapes and spins, in r²SCAN and HSE06 in our DFT code. HSE06 relaxed it at that spin, aiming at forces under 0.05 eV/Å. Each method was then made self-consistent at that one structure and spin, from HSE06's orbitals. The contact term includes VASP's perturbative term for the core's polarisation at O and Re, which VASP finds with a GGA's potential in every method. It leaves out the frozen core's polarisation at Hf. No quadrupole coupling is given for Re and Hf, as the field gradient there depends too much on the PAW file or on spin–orbit coupling. The calculation is scalar-relativistic, with no spin–orbit coupling, and so has no g shift and no orbital term. It has no vibrations either. Nuclear spins, moments and abundances are from EasySpin's table, after Stone (IAEA INDC(NDS)-0658 and 0650).", "lab_check": "For transition-metal guests' own nuclei, the method missed its check against 28 measured couplings: HSE06's median error in a coupling's size was 39%, with 8 within 30%. DD-PBE0's was 39%, r²SCAN's 51% and PBEsol's 48%. Even the 16 d³ and d⁵ ions of V to Fe, which have little orbital moment, were all too small in size in HSE06, by 30 to 57%. The 5 d⁷ and d⁸ ions of Co, Ni and Cu, whose orbital term is left out, were all too large, by 15 to 216%. For nuclei other than transition-metal guests' own, the method passed its check against 73 measured couplings of 45 centres: HSE06's median error in a coupling's size was 7%, with 65 within 30%. DD-PBE0's was 7%, r²SCAN's 10% and PBEsol's 19%. HSE06's median error in 16 measured quadrupole couplings' sizes was 8%, and 58 of 71 centres had the point group of their source's model. Signs weren't checked, and many of the measured values were read from abstracts or from others' tables. Another 8 measured centres have no finished calculation.", "known_error": "In tests in HSE06 on a few centres, the largest coupling of the atom with the most spin changed by up to 7% in a cell twice as large (5 centres, in SiC, AlN, Si₃N₄ and HfO₂), by up to 3% with a higher cutoff and finer grids (9 centres), and by under 1% when relaxed further (10). In the first two of those tests, weaker couplings changed by up to 11% and 6%. All of those were at the Γ point. For five more centres in smaller cells of InGaZnO₄, In₂O₃ and ZnO, three of them at a mean-value point, the higher cutoff and finer grids changed none by over 4%. In narrower gaps the spin reaches further, and the errors are larger: for Se⁺ in Si, in PBEsol, 512 sites on a mesh changed the nearest Si's coupling by about 20%, and a weaker one by over a factor of two. Each PAW file was tested on a few small radicals or free ions, against all-electron X2C in PySCF in the same functional, with the coupling's operator by our own code. Each isotope below has VASP's error in a for the worst test with s-like spin, and for the worst with pure p or d spin, whose a comes from polarisation alone, where there was such a test. Those errors are percentages of the all-electron HSE06 value, and a positive one lies on the side away from zero. With p or d spin, much of r²SCAN's and PBEsol's difference from HSE06 in a is this error in the core's treatment, so b and the atoms' spins compare the functionals more fairly. The field gradients weren't tested in that way. Quadrupole couplings of B, Zn, Ga, Ge and In may be somewhat off. Searching 47 defects again, with three times the random moves, found a state that was over 0.1 eV lower at 5 of their 154 stable charges (3%), all in oxides.", "definitions": "Couplings are for H = S·A·I, with the state's whole spin S, and include the sign of the isotope's magnetic moment. The isotropic part a is the contact term. The axial part b is half of the dipolar principal value of largest size, so an axial tensor has a + 2b along its axis and a − b across it. At g = 2, 28.0 MHz splits a line by 1 mT. Vzz is the electric field gradient's principal value of largest size, and η is |Vxx − Vyy|/|Vzz|. In the methods other than HSE06, b and Vzz are from the principal values whose axes lie nearest to HSE06's. An atom's spin is the net spin, in electrons, of all the space that is nearer to it than to any other atom, so a vacancy's is shared among its neighbours. The parts by angular momentum are those within its PAW sphere, which misses much of a diffuse orbital and can take in some of a neighbour's. Places are in Å from the defect's middle. They and the axes are in the Cartesian frame of the primitive cell below. A small v is a vacancy.", "notes": ["Spin lies in the d shell of Re. Except in high-spin d⁵ and octahedral d³, the missing orbital term can change its couplings by up to a factor of three, or even their sign.", "No a is given for Re. ", "Re's b may be too large, through its PAW file."], "structure_in_HSE06": {"in_words": "One Re lies on a 7-fold site of Hf, with 7 O at 1.86 to 2.20 Å.", "atoms_as_element_x_y_z_spin": ["Re 0.00 0.00 0.00 0.76", "O -1.08 1.36 0.67 0.03", "O -1.51 -1.11 -0.24 0.05", "O -0.68 0.58 -1.77 0.02", "O 1.48 1.01 -0.88 0.03", "O 0.58 -1.42 1.30 0.05", "O 1.08 0.94 1.57 0.01", "O 1.06 -1.52 -1.18 0.02"]}, "spin_on_all_atoms_by_element": {"HSE06": {"Hf": 0.02, "O": 0.22, "Re": 0.76}, "DD-PBE0": {"Hf": 0.02, "O": 0.23, "Re": 0.75}, "r²SCAN": {"Hf": 0.03, "O": 0.24, "Re": 0.74}, "PBEsol": {"Hf": 0.03, "O": 0.29, "Re": 0.68}}, "isotopes": {"¹⁸⁷Re": {"I": "5/2", "γ/2π_MHz/T": 9.817, "Q_barn": 2.07, "natural_abundance_percent": 62.6, "tests_on_radicals": {"with pure d spin": {"all_electron_a_in_HSE06_MHz": -1908, "VASP's_error_percent": {"HSE06": -3, "r²SCAN": 2, "PBEsol": 18}}}}, "¹⁷⁷Hf": {"I": "7/2", "γ/2π_MHz/T": 1.728, "Q_barn": 3.37, "natural_abundance_percent": 18.6, "tests_on_radicals": {"with pure d spin": "none", "with s-like spin": {"all_electron_a_in_HSE06_MHz": 511, "VASP's_error_percent": {"HSE06": 10, "r²SCAN": 10, "PBEsol": 12}}, "VASP's_error_in_b_in_HSE06_percent": -7}}, "¹⁷O": {"I": "5/2", "γ/2π_MHz/T": -5.774, "Q_barn": -0.0256, "natural_abundance_percent": 0.038, "tests_on_radicals": {"with s-like spin": {"all_electron_a_in_HSE06_MHz": -275, "VASP's_error_percent": {"HSE06": 3, "r²SCAN": 15, "PBEsol": 6}}, "with pure p spin": {"all_electron_a_in_HSE06_MHz": -58.8, "VASP's_error_percent": {"HSE06": 5, "r²SCAN": 69, "PBEsol": 19}}, "VASP's_error_in_b_in_HSE06_percent": 2}}}, "about_the_shells": "No symmetry was imposed on the runs. The approximate point group has those of the crystal's operations that keep the nearby atoms within 0.07 Å (0.2 Å in a flexible network, if its bonds match), and the main spins and their couplings within 15%, in HSE06 or on a mesh if one was run. Spins and tensors are averaged over it, since the supercell and its k-point often have less symmetry than the defect. Where they split like nuclei by more than that, the group found is too low. A shell is the nuclei of one element that lie about as far from the defect's middle and whose principal values match within about 5% of the largest, by symmetry or by chance. Its values are their mean, and its place, neighbours and axis are those of one of them. Only the defect's own atoms, those with the most spin and the most strongly coupled are given, and none that lies nearly as close to the defect's image in the next cell. The values are for one frozen structure, whose spin can be gathered on fewer atoms than ESR finds. A real centre that hops or tunnels between like distortions shows their average, and one on another of the host's sites may differ.", "approximate_point_group": "C1", "shells": [{"nucleus": "¹⁸⁷Re", "count": 1, "role": "the defect's own and the one with the most spin in HSE06", "place_Å": "0.00 0.00 0.00", "neighbours": "7 O at 1.86 to 2.20 Å", "spin_on_each_atom": {"HSE06": 0.761, "DD-PBE0": 0.752, "r²SCAN": 0.736, "PBEsol": 0.676}, "spin_in_its_sphere_in_HSE06": {"s": 0.008, "p": 0.011, "d": 0.778}, "axial_b_MHz": {"HSE06": 246, "DD-PBE0": 244, "r²SCAN": 218, "PBEsol": 226}, "axis_of_b_in_HSE06": "0.95 -0.23 0.21"}, {"nucleus": "¹⁷⁷Hf", "count": 1, "place_Å": "-0.40 2.14 2.66", "from_the_nearest_atom_with_the_most_spin_Å": 3.43, "neighbours": "7 O at 2.03 to 2.24 Å", "spin_on_each_atom": {"HSE06": 0.005, "DD-PBE0": 0.006, "r²SCAN": 0.006, "PBEsol": 0.007}, "spin_in_its_sphere_in_HSE06": {"s": 0.001, "p": 0.001, "d": 0.004}, "isotropic_a_MHz": {"HSE06": 23.9, "DD-PBE0": 24.2, "r²SCAN": 25.0, "PBEsol": 27.3}, "axial_b_MHz": {"HSE06": 1.63, "DD-PBE0": 1.66, "r²SCAN": 1.6, "PBEsol": 1.9}, "principal_values_in_HSE06_MHz": [27.2, 22.5, 22.0], "axis_of_b_in_HSE06": "0.02 0.54 0.84"}, {"nucleus": "¹⁷O", "count": 1, "place_Å": "-1.51 -1.11 -0.24", "from_the_nearest_atom_with_the_most_spin_Å": 1.89, "neighbours": "1 Re at 1.89 Å and 2 Hf at 2.20 to 2.26 Å", "spin_on_each_atom": {"HSE06": 0.052, "DD-PBE0": 0.052, "r²SCAN": 0.049, "PBEsol": 0.056}, "spin_in_its_sphere_in_HSE06": {"s": 0.001, "p": 0.031}, "isotropic_a_MHz": {"HSE06": -3.24, "DD-PBE0": -3.04, "r²SCAN": -6.61, "PBEsol": -1.16}, "core's_part_of_a_in_HSE06_MHz": 5.66, "axial_b_MHz": {"HSE06": -10.5, "DD-PBE0": -10.4, "r²SCAN": -9.87, "PBEsol": -9.54}, "principal_values_in_HSE06_MHz": [-24.2, 8.67, 5.85], "axis_of_b_in_HSE06": "-0.31 0.94 -0.17", "quadrupole_coupling_eQVzz/h_MHz": {"HSE06": -4.58, "DD-PBE0": -4.51, "r²SCAN": -4.28, "PBEsol": -3.86}, "η_in_HSE06": 0.36}, {"nucleus": "¹⁷O", "count": 1, "place_Å": "0.58 -1.42 1.30", "from_the_nearest_atom_with_the_most_spin_Å": 2.02, "neighbours": "1 Re at 2.02 Å and 3 Hf at 2.22 to 2.35 Å", "spin_on_each_atom": {"HSE06": 0.048, "DD-PBE0": 0.049, "r²SCAN": 0.052, "PBEsol": 0.059}, "spin_in_its_sphere_in_HSE06": {"p": 0.027}, "isotropic_a_MHz": {"HSE06": -2.29, "DD-PBE0": -2.18, "r²SCAN": -7.2, "PBEsol": -0.83}, "core's_part_of_a_in_HSE06_MHz": 4.92, "axial_b_MHz": {"HSE06": -9.21, "DD-PBE0": -9.23, "r²SCAN": -9.13, "PBEsol": -9.18}, "principal_values_in_HSE06_MHz": [-20.7, 8.51, 5.34], "axis_of_b_in_HSE06": "0.90 0.18 -0.39", "quadrupole_coupling_eQVzz/h_MHz": {"HSE06": -4.9, "DD-PBE0": -4.83, "r²SCAN": -4.63, "PBEsol": -4.23}, "η_in_HSE06": 0.25}, {"nucleus": "¹⁷O", "count": 1, "place_Å": "-1.08 1.36 0.68", "from_the_nearest_atom_with_the_most_spin_Å": 1.86, "neighbours": "1 Re at 1.86 Å and 2 Hf at 2.22 to 2.24 Å", "spin_on_each_atom": {"HSE06": 0.029, "DD-PBE0": 0.031, "r²SCAN": 0.036, "PBEsol": 0.046}, "spin_in_its_sphere_in_HSE06": {"p": 0.006}, "isotropic_a_MHz": {"HSE06": 1.65, "DD-PBE0": 1.51, "r²SCAN": -2.39, "PBEsol": 1.55}, "core's_part_of_a_in_HSE06_MHz": 1.53, "axial_b_MHz": {"HSE06": -10.0, "DD-PBE0": -9.9, "r²SCAN": -9.54, "PBEsol": -8.92}, "principal_values_in_HSE06_MHz": [-18.4, 17.0, 6.28], "axis_of_b_in_HSE06": "0.56 0.26 0.79", "quadrupole_coupling_eQVzz/h_MHz": {"HSE06": 4.61, "DD-PBE0": 4.56, "r²SCAN": 4.45, "PBEsol": 4.08}, "η_in_HSE06": 0.53}, {"nucleus": "¹⁷O", "count": 1, "place_Å": "1.48 1.01 -0.88", "from_the_nearest_atom_with_the_most_spin_Å": 2.0, "neighbours": "1 Re at 2.00 Å and 3 Hf at 2.20 to 2.33 Å", "spin_on_each_atom": {"HSE06": 0.028, "DD-PBE0": 0.028, "r²SCAN": 0.028, "PBEsol": 0.033}, "spin_in_its_sphere_in_HSE06": {"p": 0.01}, "isotropic_a_MHz": {"HSE06": -1.12, "DD-PBE0": -1.11, "r²SCAN": -4.09, "PBEsol": -0.32}, "core's_part_of_a_in_HSE06_MHz": 1.99, "axial_b_MHz": {"HSE06": -5.83, "DD-PBE0": -5.79, "r²SCAN": -5.31, "PBEsol": -5.27}, "principal_values_in_HSE06_MHz": [-12.8, 6.9, 2.53], "axis_of_b_in_HSE06": "0.90 -0.37 0.24", "quadrupole_coupling_eQVzz/h_MHz": {"HSE06": -4.48, "DD-PBE0": -4.42, "r²SCAN": -4.29, "PBEsol": -3.86}, "η_in_HSE06": 0.58}, {"nucleus": "¹⁷⁷Hf", "count": 1, "place_Å": "-2.46 -0.47 -2.19", "from_the_nearest_atom_with_the_most_spin_Å": 3.33, "neighbours": "7 O at 2.02 to 2.26 Å", "spin_on_each_atom": {"HSE06": 0.001, "DD-PBE0": 0.001, "r²SCAN": 0.001, "PBEsol": 0.002}, "isotropic_a_MHz": {"HSE06": 9.13, "DD-PBE0": 9.55, "r²SCAN": 9.26, "PBEsol": 10.4}, "axial_b_MHz": {"HSE06": 0.69, "DD-PBE0": 0.7, "r²SCAN": 0.65, "PBEsol": 0.79}, "principal_values_in_HSE06_MHz": [10.5, 8.63, 8.25], "axis_of_b_in_HSE06": "0.67 0.19 0.71"}, {"nucleus": "¹⁷O", "count": 1, "place_Å": "-0.68 0.58 -1.77", "from_the_nearest_atom_with_the_most_spin_Å": 1.98, "neighbours": "1 Re at 1.98 Å and 2 Hf at 2.11 to 2.12 Å", "spin_on_each_atom": {"HSE06": 0.021, "DD-PBE0": 0.022, "r²SCAN": 0.024, "PBEsol": 0.028}, "spin_in_its_sphere_in_HSE06": {"p": 0.006}, "isotropic_a_MHz": {"HSE06": -0.32, "DD-PBE0": -0.38, "r²SCAN": -2.95, "PBEsol": -0.19}, "core's_part_of_a_in_HSE06_MHz": 1.3, "axial_b_MHz": {"HSE06": -4.96, "DD-PBE0": -4.92, "r²SCAN": -4.6, "PBEsol": -4.54}, "principal_values_in_HSE06_MHz": [-10.3, 6.53, 2.75], "axis_of_b_in_HSE06": "0.85 -0.39 -0.36", "quadrupole_coupling_eQVzz/h_MHz": {"HSE06": -4.82, "DD-PBE0": -4.76, "r²SCAN": -4.57, "PBEsol": -4.19}, "η_in_HSE06": 0.38}], "agreement_between_methods": {"about": "Each is against HSE06. The overlap is 1 − Σ|s − s′|/Σ(|s| + |s′|) over all atoms, and is 1 where their spins are the same. The counts and the mean are over the shells above that have a principal value of 5 MHz or more in HSE06, and the mean is of the changes' sizes, in the principal value whose axis lies nearest to that of HSE06's largest. DD-PBE0 has nearly HSE06's share of exact exchange in this host, so their agreement is little test.", "DD-PBE0": {"overlap_of_the_atoms'_spins": 0.99, "shells_with_the_same_sign_of_a": "7 of 7", "same_strongest_shell": true, "mean_change_in_the_largest_principal_value_percent": 1}, "r²SCAN": {"overlap_of_the_atoms'_spins": 0.97, "shells_with_the_same_sign_of_a": "6 of 7", "same_strongest_shell": true, "mean_change_in_the_largest_principal_value_percent": 12}, "PBEsol": {"overlap_of_the_atoms'_spins": 0.92, "shells_with_the_same_sign_of_a": "7 of 7", "same_strongest_shell": true, "mean_change_in_the_largest_principal_value_percent": 13}}, "host_crystal": {"space_group": "P2_1/c", "primitive_cell_Å": ["5.1136 0.0000 -0.0068", "0.0000 5.1816 0.0000", "-0.8647 0.0000 5.2237"], "supercell_matrix": [[-1, 2, -1], [1, 2, 1], [2, -1, -1]], "nearest_image_Å": 12.4}, "run_times": ["a rough start in PBEsol or PBEsol+U, an HSE06 relaxation, and the couplings in HSE06 and then in the three other methods, in VASP (144 atoms): 59,684 s on 16 vCPUs (AMD EPYC)."]}